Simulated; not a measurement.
{"formula": "GdVO4", "space_group": "I4_1/amd", "property": "relaxed structure and ground state", "method": {"name": "PBEsol", "program": "dft", "in_general": "The crystal is relaxed with density functional theory in a plane-wave PAW code, using PBEsol, a GGA functional, with spin. DFT starts from a learned potential's guess (PET-MAD or PET-OMat) where that lies near the starting structure, and from the starting structure too where the guess goes far. A few collinear magnetic orders are tried wherever a moment survives, and the relaxation keeps the starting symmetry unless such an order lowers it. All this is at 0 K, for perfectly ordered crystals, without zero-point energy, spin–orbit coupling, a Hubbard U or long-range dispersion forces."}, "structure": {"origin_choice": 2, "cell": {"a": 7.187, "c": 6.293}, "sites": [["Gd", "4a", 0, 0.75, 0.125], ["V", "4b", 0, 0.25, 0.375], ["O", "16h", 0, 0.067, 0.2019]], "relaxed_in": "PBEsol", "starting_structure": "a measured one from the Crystallography Open Database", "before_relaxation": {"space_group": "I4_1/amd", "origin_choice": 2, "cell": {"a": 7.19, "c": 6.33}, "sites": [["Gd", "4a", 0, 0.75, 0.125], ["V", "4b", 0, 0.25, 0.375], ["O", "16h", 0, 0.06, 0.225]]}}, "values": {"volume_Å3_per_atom": 13.54, "density_g_per_cm3": 5.56, "formation_energy_eV_per_atom": -3.062, "band_gap_eV": 2.98, "least_direct_gap_eV": 2.98, "magnetic_order": "antiferromagnetic", "net_spin_moment_μB_per_formula_unit": 0.0, "largest_atomic_spin_moment_μB": 6.81}, "measured": ["Measured at an unlisted temperature: a = 7.190 Å and c = 6.330 Å (Milligan and Vernon, Journal of Physical Chemistry 56, 145, 1952; COD 1527824). The relaxed volume is 0.7% smaller. In the measured cell, the relaxed fractional coordinates put every atom within 0.16 Å of its measured place."], "notes_on_the_results": {"notes": ["Relaxed GdVO₄: space group I4_1/amd, 12 atoms in the primitive cell, 13.54 Å³ per atom, 5.56 g/cm³", "Neighbours: Gd has 8 O (4 at 2.33 and 4 at 2.44 Å) [distorted GdO₈ triangular dodecahedron]. V has 4 O at 1.71 Å [VO₄ tetrahedron, angles 101 to 114°]. O has 1 V at 1.71 Å and 2 Gd at 2.33 and 2.44 Å. The shortest Gd–V distance is 3.15 Å, Gd–Gd 3.92 Å and V–V 3.92 Å.", "DFT ends in this structure both from the starting structure and from a learned potential's guess.", "Formation energy: −3.062 eV per atom, from hcp Gd (space group P6_3/mmc, antiferromagnetic in PBEsol, unlike the real metal), bcc V (space group Im-3m) and O₂ molecules.", "Magnetism: antiferromagnetic, with no net moment. Spins are opposed in all of the Gd–Gd pairs at 3.92 Å. The spins form alternating (110) layers, 2.5 Å apart. The moments within atomic spheres, whose radii are about 0.4 of each atom's shortest bond and so grow with it, are Gd ±6.81 μB.", "This is the lowest state found from seven collinear starts. On the structure relaxed from parallel spins, rougher runs with fewer k-points give the states these energies in meV per Gd, by the share of Gd–Gd pairs that are opposed: this order (all at 3.92 Å and none at 7.19 Å), −2.4; 3/4 at 3.92 Å and half at 7.19 Å, −1.8; 3/4 at 3.92 Å and none at 7.19 Å, −1.7; half at 3.92 Å and all at 7.19 Å, −1.3; parallel, 0. With the full k-points, and relaxed only where that promised a gain, this state lies 2.4 meV per Gd below parallel spins. Relaxing this order promised next to no gain, so its structure is the one to which the parallel start relaxed. The list leaves out further states, from −1.1 up.", "Band gap (PBEsol): 2.98 eV, direct, at Γ."]}, "run_times": {"this_calculation": ["PBEsol single point, 11 runs (spin-polarised): from 6 s (12 atoms, 4×4×4 k-mesh) to 18 s (48 atoms, 8 k-points, light settings) on 4 vCPUs (AMD EPYC), summing to 2.3 min.", "PBEsol relaxation, 2 runs (12 atoms, spin-polarised, 6 steps): 8 s (32 k-points) and 9 s (4×4×4 k-mesh) on 4 vCPUs (AMD EPYC).", "PBEsol single point with band energies, 3 runs (12 atoms, 256 k-points, spin-polarised): from 14 s (bands at 10 k-points) to 27 s (bands at 60 k-points) on 4 vCPUs (AMD EPYC), summing to 56 s.", "Together these used 14 vCPU-minutes."]}}